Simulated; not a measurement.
{"formula": "AsSeI", "space_group": "P2_1/c", "property": "an insulator's quasiparticle gap, with spin–orbit coupling", "method": {"name": "G₀W₀ with spin–orbit coupling, starting from the crystal as relaxed in r²SCAN+rVV10", "program": "dft", "run_in": "G₀W₀ with spin–orbit coupling", "as_run": ["G₀W₀ from r²SCAN, by the DFT code, on the structure that r²SCAN+rVV10 relaxed in the DFT code, with the screening's full dependence on frequency and without phonons. Each band edge is then moved as spin–orbit coupling moves it in r²SCAN."], "by_quantity": ["band gap, least direct gap: G₀W₀ from r²SCAN, plus r²SCAN's shift by spin–orbit coupling"], "in_general": "One step of many-body perturbation theory corrects the band edges, usually r²SCAN's. With elements beyond Ni, each then moves as spin–orbit coupling moves it in r²SCAN. Excitons and phonons are left out. On 23 heavy-atom crystals it missed measured gaps by 0.2 eV on average and 0.9 at worst, mostly too wide. Beyond those, CsF's was 0.8 too narrow. Copper's filled d levels make gaps about 1 eV too narrow, probably partly because our basis is incomplete. The DFT code calculates the quasiparticle levels, and r²SCAN's with and without the coupling. Our own scripts extrapolate the first in plane waves and k-points, interpolate them onto the crystal's denser bands, and add the coupling's effect.", "caveats": ["No parameter was fitted to measurement, but r²SCAN is G₀W₀'s usual start here because it came nearest to measured gaps in tests, which may have included this crystal."]}, "notes": ["G₀W₀ from r²SCAN, by the DFT code, on the structure that r²SCAN+rVV10 relaxed in the DFT code, with the screening's full dependence on frequency and without phonons. Each band edge is then moved as spin–orbit coupling moves it in r²SCAN."], "structure": {"cell": {"a": 8.903, "b": 4.097, "c": 13.001, "beta": 130.51}, "sites": [["As", "4e", 0.2207, 0.1269, 0.3616], ["Se", "4e", 0.0882, 0.5458, 0.1853], ["I", "4e", 0.3587, -0.0036, 0.0808]], "relaxed_in": "r²SCAN+rVV10", "starting_structure": "a measured one from the Crystallography Open Database"}, "values": {"band_gap_by_G₀W₀_plus_r²SCAN's_shift_by_spin–orbit_coupling_in_eV": 2.19, "least_direct_gap_by_G₀W₀_plus_r²SCAN's_shift_by_spin–orbit_coupling_in_eV": 2.24, "excess_of_the_least_direct_gap_over_the_band_gap_by_G₀W₀_plus_r²SCAN's_shift_by_spin–orbit_coupling_in_eV": 0.05}, "notes_on_the_results": {"notes": ["Band gap in G₀W₀, with spin–orbit coupling: 2.19 eV, indirect, from Γ to the zone-boundary point k = (0.5, 0, 0). The least direct gap is 2.24 eV, at a point near k = (0.52, 0, −0.09). Other k-points, in another valley or along a flat band, lie so near an edge in energy that whether the gap is direct is too close to tell. Here k is in the reciprocal axes of the conventional cell. Without the coupling the band gap is 2.24 eV. The steps and the error that follow are of that gap.", "In r²SCAN without rVV10, G₀W₀'s two edge states lie 1.60 eV apart. With bare exact exchange in place of r²SCAN's exchange and correlation they would lie 7.2 eV apart, so screening takes back 5.0 eV. The quasiparticles' weights Z are 0.75 at the top and 0.77 at the bottom.", "Convergence: 20 k-points, with the screening and the empty bands cut off at 100 eV, give an unconverged 2.18 eV. Extrapolating the mesh, from 8 and 20 points, changes that by 0.00 eV. Extrapolating the basis, by runs with harder PAW files and cutoffs of up to 260 eV on a coarser mesh, and by a remainder that is fitted to higher cutoffs in small cells, changes it by +0.05 eV. The numerical error is about ±0.06 eV, mostly from the basis."], "on_the_method": {"caveats": ["The numerical error is about ±0.06 eV, mostly from the basis."], "uncertainty_of_the_calculation": {"band gap": "0.06 eV"}}}, "run_times": {"this_calculation": ["G₀W₀@r²SCAN quasiparticle energies with their ground state, 4 runs (12 atoms): from 1.7 min (2 k-points, 915 bands, 100 eV screening cutoff) to 39 min (2 k-points, 1,831 bands, 165 eV screening cutoff) on 4 vCPUs (Intel Xeon), summing to 51 min.", "G₀W₀@r²SCAN quasiparticle energies with their ground state, 2 runs (12 atoms): 9.6 min (20 k-points, 915 bands, 100 eV screening cutoff) and 29 min (2 k-points, 3,528 bands, 260 eV screening cutoff) on 16 vCPUs.", "r²SCAN+rVV10 single point with band energies, 2 runs (12 atoms, 30 k-points): 24 s (bands at 7 k-points) and 27 s (bands at 2 k-points) on 4 vCPUs (Intel Xeon).", "r²SCAN single point, 2 runs (12 atoms): 16 s (30 k-points) and 32 s (108 k-points) on 4 vCPUs (Intel Xeon).", "r²SCAN single point with band energies (12 atoms, 30 k-points, bands at 85 k-points): 11 s on 16 vCPUs (AMD EPYC).", "r²SCAN single point with band energies, 2 runs (12 atoms, 30 k-points): 16 s (bands at 22 k-points) and 18 s (bands at 2 k-points) on 4 vCPUs.", "r²SCAN+SOC single point with band energies (12 atoms, 30 k-points, with a search for the band edges over many further k-points): 9.8 min on 16 vCPUs (AMD EPYC).", "Together these used 16 vCPU-hours."]}}